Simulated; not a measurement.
{"formula": "CsP3O8", "space_group": "P-3", "property": "Bader charges", "method": {"name": "r²SCAN, with Bader's analysis of the density", "program": "our DFT code", "known_error": "In our tests on over 100 crystals, our DFT code's and VASP's mean charges of an element differed by 0.01 e in the median, and by about 0.3 e at most, in perchlorates, where our DFT code's match a calculation with all the electrons."}, "notes": ["A Bader charge is not an oxidation state: in a salt it's usually smaller, and in an alloy it also counts how the atoms share the space.", "Our own script averages the atoms' charges, and gives any maximum of the density on a bond between two like atoms of a non-metal or metalloid to those atoms.", "The remaining notes are on the crystal's structure and ground state.", "The gap in r²SCAN is typically 20 to 30% too narrow, by our tests."], "structure": {"cell": {"a": 4.552, "c": 9.261}, "sites": [["Cs", "1a", 0, 0, 0], ["P", "1b", 0, 0, 0.5], ["P", "2d", "1/3", "2/3", 0.3324], ["O", "2d", "1/3", "2/3", 0.1728], ["O", "6g", 0.0472, 0.3218, 0.3929]], "relaxed_in": "r²SCAN", "starting_structure": "a calculated one from the Open Quantum Materials Database"}, "values": {"mean_charges_e": {"Cs": 0.92, "P": 3.89, "O": -1.57}, "mean_basin_volumes_Å3": {"Cs": 36.9, "P": 2.7, "O": 14.5}}, "ground_state": {"method": "r²SCAN", "program": "our DFT code", "energy_above_hull_meV_per_atom": 10, "magnetic_order": "none"}, "notes_on_the_results": {"notes": ["The basins leave out 3% of the cell, where the density is under 0.001 electrons per bohr³."]}, "run_times": {"this_property": ["Our DFT code, r²SCAN single point with Bader charges (12 atoms, 243 k-points): 39 s on 4 vCPUs (AMD EPYC)."]}}